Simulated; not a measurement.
{"formula": "La16Al13", "space_group": "P-62m", "property": "surface energy and work function", "of": {"face": "(1 0 -1 1)", "terminations": ["La2Al (out of La3Al2), with Al at 0.50 Å beneath it as cut", "LaAl (out of La3Al2), with Al at 0.49 Å beneath it as cut"]}, "method": {"name": "r²SCAN on a slab", "program": "dft", "known_error": "In our r²SCAN tests on four faces of Fe and Ni, work functions were 0.25 to 1.0 eV too low, and Fe's mean surface energy matched measurement; other magnets' are untested."}, "notes": ["The slab was started in the crystal's magnetic order, and no other was tried at the face.", "The surface stress is rough: in our test on one face of a metal, it went from 0.8 to 1.9 N/m with the mesh and the thickness.", "The cut shares one plane's atoms unevenly between the two sides, and a face that ends in a whole plane can have very different values.", "The cut breaks 22.9 La–Al (3.22 to 3.78 Å) and 11.1 La–La (3.44 to 4.18 Å) bonds per nm², for the two new faces together.", "The slab's two sides differ, so its energy and stress are their means, and any pair of numbers is in the order of the terminations.", "The slab is bare and stoichiometric. A learned potential (PET-OMat) chose its cut and starting positions, from which r²SCAN relaxed it, with its middle held. A reconstruction may have been missed, and no other thickness was tried."], "caution": "The crystal's structure or ground state is in some doubt; see the notes after the results.", "structure": {"cell": {"a": 9.184, "c": 11.231}, "sites": [["La", "3f", 0.263, 0, 0], ["La", "3g", 0.7712, 0, 0.5], ["La", "4h", "1/3", "2/3", 0.3364], ["La", "6i", 0.6116, 0, 0.1643], ["Al", "2c", "1/3", "2/3", 0], ["Al", "2e", 0, 0, 0.2371], ["Al", "3g", 0.4206, 0, 0.5], ["Al", "6i", 0.2849, 0, 0.2907]], "relaxed_in": "r²SCAN", "starting_structure": "a measured one from the Crystallography Open Database", "slab": {"atoms": 58, "thickness_A": 13.0, "surface_cell": {"a": 9.18, "b": 14.51, "gamma": 71.5}}}, "values": {"mean_surface_energy_J_per_m2": 1.03, "work_function_eV": [3.07, 3.11], "mean_tensile_surface_stress_averaged_over_directions_N_per_m": 0.9, "outer_atoms_move_out_from_slab_middle_A": [{"La": {"least": -0.17, "greatest": -0.03}, "Al": -0.17}, {"La": -0.06, "Al": -0.23}]}, "ground_state": {"method": "r²SCAN", "program": "dft", "energy_above_hull_meV_per_atom": 5, "magnetic_order": "ferrimagnetic", "kind_of_order_is_decided_in_this_method": false}, "notes_on_the_results": {"notes": ["Another cut of this face gives 1.02 J/m², as the mean of its two sides.", "The remaining notes are on the crystal's structure and ground state.", "The magnetic order is undecided, since the lowest states are too close to rank with confidence. DFT often gives a metal weak moments that the real one lacks, so this one's may not be real."]}, "run_times": {"this_property": ["The learned potential PET-OMat, first guess at the structure, which DFT may not use (29 atoms): 8 s on 4 vCPUs (AMD EPYC).", "The learned potential PET-OMat, screening and relaxations of candidate slabs, 4 runs: from 37 s (at most 96 atoms, 1 face) to 2.5 min (at most 96 atoms, 8 faces) on 16 vCPUs, summing to 5.8 min.", "r²SCAN relaxation in a fixed cell, 4 runs (spin-polarised, cell with vacuum): from 2.0 min (29 atoms, 16 k-points, 7 steps) to 16 min (58 atoms, 12 k-points, 5 steps) on 16 vCPUs (AMD EPYC), summing to 41 min.", "r²SCAN single point, 7 runs (spin-polarised): from 1.7 min (29 atoms, 36 k-points, cell with vacuum) to 17 min (58 atoms, 24 k-points, cell with vacuum) on 16 vCPUs (AMD EPYC), summing to 69 min.", "Together these used 31 vCPU-hours.", "These runs were for 4 cuts of its faces together."]}}